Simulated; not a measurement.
{"formula": "Zr3Co2NiAl3", "space_group": "P-62m", "property": "magnetic moments under pressure", "method": {"name": "r²SCAN, from cells of slightly less and more volume with the shape and atoms relaxed, at 0 K", "program": "dft", "known_error": "In our tests of r²SCAN on three strongly magnetic metals, the net moment's fall with pressure was within 12% of the measured one in two of them, but three times too small in YFe₂, and in 29 crystals whose d ln m/d ln V was 1 or more, another meta-GGA found no magnetic order in half, and typically differed by a factor of two in the rest."}, "notes": ["The remaining notes are on the crystal's structure and ground state.", "r²SCAN can give a metal moments that are too large, or that the real one lacks, and can choose the wrong order."], "values": {"log_moment_slope_with_log_volume": 2.97, "hydrostatic_bulk_modulus_GPa": 143}, "structure": {"cell": {"a": 6.966, "c": 3.37}, "sites": [["Zr", "3f", 0.411, 0, 0], ["Co", "2d", "1/3", "2/3", 0.5], ["Ni", "1a", 0, 0, 0], ["Al", "3g", 0.7504, 0, 0.5]], "relaxed_in": "r²SCAN", "starting_structure": "a calculated one from the Open Quantum Materials Database"}, "ground_state": {"method": "r²SCAN", "program": "dft", "energy_above_hull_meV_per_atom": 0, "magnetic_order": "antiferromagnetic"}, "notes_on_the_results": {"notes": ["With 2% less and more volume (steps of 0.02 in ln V), and the shape and atoms relaxed, in the same magnetic order, the pressure changes by +2.98 and −2.74 GPa, which is a bulk modulus of 143 GPa. Each 1% of volume changes a by 0.34% and c by 0.33%.", "The integral of the spin density's size, which is 0.31 μB per atom, changes by −5.97% when squeezed and by +5.91% when stretched, so d ln m/d ln V is 2.97."]}, "run_times": {"this_property": ["r²SCAN relaxation in a fixed cell, 7 runs (9 atoms, 735 k-points, spin-polarised): from 16 s to 27 s (both of those: 1 step) on 16 vCPUs (AMD EPYC), summing to 2.6 min."]}}